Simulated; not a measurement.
{"formula": "MgRhAu2", "space_group": "I4/mmm", "property": "Bader charges", "method": {"name": "r²SCAN, with Bader's analysis of the density", "program": "our DFT code", "known_error": "In our tests on over 100 crystals, our DFT code's and VASP's mean charges of an element differed by 0.01 e in the median, and by about 0.3 e at most, in perchlorates, where our DFT code's match a calculation with all the electrons."}, "notes": ["A Bader charge is not an oxidation state: in a salt it's usually smaller, and in an alloy it also counts how the atoms share the space.", "Our own script averages the atoms' charges, and gives any maximum of the density on a bond between two like atoms of a non-metal or metalloid to those atoms.", "Electrons between the atoms, as in an electride, count as an atom's unless the density has a maximum there.", "The values leave out spin–orbit coupling."], "structure": {"cell": {"a": 4.101, "c": 7.75}, "sites": [["Mg", "2a", 0, 0, 0], ["Rh", "2b", 0, 0, 0.5], ["Au", "4d", 0, 0.5, 0.25]], "relaxed_in": "r²SCAN", "starting_structure": "a calculated one from the Alexandria database"}, "values": {"mean_charges_e": {"Mg": 1.64, "Rh": -0.32, "Au": -0.66}, "mean_basin_volumes_Å3": {"Mg": 5.4, "Rh": 18.0, "Au": 20.9}}, "ground_state": {"method": "r²SCAN", "program": "our DFT code", "energy_above_hull_meV_per_atom": 101, "magnetic_order": "none"}, "run_times": {"this_property": ["Our DFT code, r²SCAN single point with Bader charges (4 atoms, 3,456 k-points): 30 s on 4 vCPUs (Intel Xeon)."]}}